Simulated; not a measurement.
{"formula": "La2Rh3CuSn4", "space_group": "P-4m2", "property": "plasma frequency and Fermi velocity", "method": {"name": "r²SCAN", "program": "The DFT code and BoltzTraP2 26.3.1", "known_error": "In our tests on 28 metals, its plasma frequencies missed the measured ones by 13% in the median and were mostly too high, most of all in the magnets Fe and FeSn, at 1.7 and 2.6 times the measured."}, "notes": ["BoltzTraP2 interpolated the bands from 600 irreducible k-points. The sums over the Fermi surface are at 300 K, without spin–orbit coupling. The plasma frequency is Drude's, unscreened. All electrons are taken to have one mean free path λ, which isn't calculated. Correlations that make electrons heavier are left out."], "values": {"plasma_frequency_eV": 4.24, "rms_fermi_velocity_1e5_m_per_s": 4.83, "resistivity_times_mean_free_path_1e-16_ohm_m2": 13.8, "lowest_plasma_frequency_eV": 2.74, "highest_plasma_frequency_eV": 4.82, "resistivity_times_mean_free_path_along_best_axis_1e-16_ohm_m2": 10.8, "resistivity_times_mean_free_path_along_worst_axis_1e-16_ohm_m2": 32.5}, "structure": {"cell": {"a": 4.593, "c": 10.378}, "sites": [["La", "2g", 0, 0.5, 0.2429], ["Rh", "1a", 0, 0, 0], ["Rh", "2g", 0, 0.5, 0.6271], ["Cu", "1b", 0.5, 0.5, 0], ["Sn", "1c", 0.5, 0.5, 0.5], ["Sn", "1d", 0, 0, 0.5], ["Sn", "2g", 0, 0.5, 0.8755]], "relaxed_in": "r²SCAN", "starting_structure": "a calculated one from the Alexandria database"}, "ground_state": {"method": "r²SCAN", "program": "dft", "energy_above_hull_meV_per_atom": 27, "magnetic_order": "none"}, "notes_on_the_results": {"notes": ["The plasma frequency is 4.82 eV in the ab plane and 2.74 along c, with a root mean square of 4.24. On their own k-mesh, these sums have 0.65 states per eV and atom at the Fermi level.", "The resistivity times λ is 10.8 × 10⁻¹⁶ Ω m² in the ab plane and 32.5 along c, with a harmonic mean of 13.8."]}, "run_times": {"this_property": ["r²SCAN single point with band energies (10 atoms, 196 k-points, bands at 50 k-points): 30 s on 4 vCPUs (AMD EPYC).", "r²SCAN single point with band energies, 6 runs (10 atoms, 196 k-points): from 14 s (bands at 105 k-points) to 37 s (bands at 320 k-points) on 16 vCPUs (AMD EPYC), summing to 2.8 min.", "BoltzTraP2, band interpolation and Boltzmann transport, 4 runs (10 atoms, 8 bands): from 5 s (50 irreducible k-points) to 8 s (600 irreducible k-points) on 4 vCPUs (AMD EPYC), summing to 23 s.", "Together these used 48 vCPU-minutes."]}}